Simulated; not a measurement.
{"formula": "AgGaS2", "space_group": "I-42d", "property": "the electronic and static permittivities, Born charges and optical vibrations at Γ", "method": {"name": "the dielectric response, starting from the crystal as relaxed in r²SCAN0", "program": "our DFT code", "run_in": "r²SCAN0", "as_run": ["Our DFT code calculated the response to a field and the vibrations at Γ by perturbation theory in r²SCAN0, for the relaxed crystal. The force constants come from a coarser k-mesh than usual, and are corrected by the change that r²SCAN shows between the two."], "by_quantity": ["birefringence: r²SCAN0, of the electrons alone, at long wavelengths; in size", "refractive index: r²SCAN0, of the electrons alone, at long wavelengths"], "in_general": "Perturbation theory gives the electronic permittivity and, except in most magnets, the Born charges. Where it can't take the ground state's functional, another stands in. Harmonic vibrations give the ions' part. Against measurements, r²SCAN's electronic permittivity was typically 5% off (HSE06's 2%), at worst 31% high or 66% low, and the top frequency 3%. Across 120 crystals, r²SCAN's static permittivity was typically 4% off below 20, and 21% above. Our DFT code gives the electrons' response and force constants. A repeat uses VASP. Our own scripts take slopes where runs give only forces or Berry phases, impose symmetry and sum rules, find the modes, and apply Gonze and Lee's formulas."}, "notes": ["Our DFT code calculated the response to a field and the vibrations at Γ by perturbation theory in r²SCAN0, for the relaxed crystal. The force constants come from a coarser k-mesh than usual, and are corrected by the change that r²SCAN shows between the two."], "structure": {"cell": {"a": 5.761, "c": 10.336}, "sites": [["Ag", "4a", 0, 0, 0], ["Ga", "4b", 0, 0, 0.5], ["S", "8d", 0.2926, 0.25, 0.125]], "relaxed_in": "r²SCAN0", "starting_structure": "a measured one from the Crystallography Open Database"}, "values": {"electronic_permittivity": 5.34, "static_permittivity": 8.0, "refractive_index": 2.31, "birefringence": 0.054, "lowest_optical_vibration_at_Γ_in_cm⁻¹": 39, "highest_vibration_at_Γ_without_the_longitudinal_shift_in_cm⁻¹": 377, "highest_vibration_at_Γ_with_the_longitudinal_shift_in_cm⁻¹": 408}, "notes_on_the_results": {"notes": ["Electronic permittivity ε∞, with the ions held: 5.42 in the plane of a and b and 5.17 along c, with a mean of 5.34. Well below the gap and above the vibrations, the mean gives a refractive index of 2.310, and the birefringence is 0.054, with the lower index for a field along c.", "Born charges in e, as means over directions: Ag +1.08, Ga +2.79, S −1.93 (principal values −2.73, −1.74 and −1.34).", "Static permittivity, with the ions free and the cell held: 8.01 in the plane of a and b and 8.10 along c, with a mean of 8.04. Of the 2.70 that the ions add to the mean, 0.89 comes from the vibration at 326 cm⁻¹ (kinetic energy 59% S and 41% Ga), 0.67 from that at 209 cm⁻¹ (80% S and 14% Ga) and 0.32 from that at 219 cm⁻¹ (85% S and 13% Ag). The lowest vibration that adds 0.1 or more is at 99 cm⁻¹ (45% Ag, 41% Ga and 14% S), and adds 0.13. The polar vibrations' mean frequency, weighted by what each adds and taken over inverse squares, is 224 cm⁻¹.", "Optical vibrations at Γ, without the longitudinal shift, in cm⁻¹: 39* (×2), 58, 67*, 99* (×2), 163* (×2), 197, 209*, 219* (×2), 244, 299, 326* (×2), 337, 371*, 375* (×2), 377. Those marked * are infrared-active. The lowest one's kinetic energy is 82% Ag and 13% S, and the highest one's 100% S. With the field that a long polar wave brings, the highest frequency in any direction is 408 cm⁻¹, and that vibration's kinetic energy is 76% S and 24% Ga."]}, "run_times": {"this_calculation": ["Our DFT code, r²SCAN0 DFPT Γ-point phonons with their ground state (8 atoms, 32 k-points): 27 min on 16 vCPUs (Intel Xeon).", "Our DFT code, r²SCAN DFPT Γ-point phonons with their ground state (8 atoms, 32 k-points): 3.8 min on 4 vCPUs (Intel Xeon).", "Our DFT code, r²SCAN DFPT Γ-point phonons with their ground state (8 atoms, 5×5×5 k-mesh): 85 s on 16 vCPUs (Intel Xeon).", "Our DFT code, r²SCAN0 single point (8 atoms, 3×3×3 k-mesh): 16 s on 16 vCPUs (Intel Xeon).", "Our DFT code, r²SCAN0 DFPT permittivity and Born charges with their ground state (8 atoms, 3×3×3 k-mesh): 5.8 min on 16 vCPUs (Intel Xeon).", "Our DFT code, r²SCAN0 DFPT permittivity and Born charges with their ground state (8 atoms, 5×5×5 k-mesh): 7.0 min on 32 vCPUs (Intel Xeon).", "Our DFT code, r²SCAN DFPT permittivity and Born charges with their ground state (8 atoms, 3×3×3 k-mesh): 47 s on 4 vCPUs (AMD EPYC).", "Our DFT code, r²SCAN DFPT permittivity and Born charges with their ground state (8 atoms, 5×5×5 k-mesh, 6×6×6 k-mesh for the field's response in a reduced basis): 48 s on 16 vCPUs (AMD EPYC).", "Together these used 13 vCPU-hours."]}}